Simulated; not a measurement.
{"formula": "CsLiTcBr6", "space_group": "P312", "property": "refractive index and optical absorption", "method": {"name": "r²SCAN+rVV10 by independent particles, moved to HSE06's gap, without excitons, local fields, phonons or spin–orbit coupling", "program": "dft", "known_error": "We have no test on magnets, and in our tests on 54 other crystals with direct gaps over 1.2 eV, it missed the refractive index measured below the gap by 3% on average."}, "notes": ["In a magnet one shift for all transitions is crude, and those within an ion's own shell, which colour many such crystals, are missing.", "The onsets share the error of HSE06's gap. In our one test on a magnet of a 4d or 5d metal HSE06's gap was about 2 eV wider than the measured one, and in 44 magnetic insulators of 3d metals it missed by 0.7 eV on average.", "The remaining notes are on the crystal's structure and ground state.", "Without a U, the gap in r²SCAN+rVV10 of a compound with moments on an open d shell can be several times too narrow.", "r²SCAN+rVV10 can choose the wrong magnetic order, or give one to a crystal that really has none."], "caution": "Some of these results are doubtful; see the notes after them.", "structure": {"cell": {"a": 6.707, "c": 8.13}, "sites": [["Cs", "1a", 0, 0, 0], ["Li", "1d", "1/3", "2/3", 0.5], ["Tc", "1f", "2/3", "1/3", 0.5], ["Br", "6l", 0.3699, 0.0184, 0.6796]], "relaxed_in": "r²SCAN+rVV10", "starting_structure": "a calculated one from the Alexandria database"}, "values": {"refractive_index_at_long_wavelengths": 1.93, "electronic_permittivity": 3.71, "refractive_index_at_589_nm": 2.04, "refractive_index_at_589_nm_by_polarisation": {"across c": 2.06, "along c": 2.0}, "birefringence_at_long_wavelengths": 0.029, "birefringence_at_589_nm": 0.06, "abbe_number": 8.4, "onset_of_direct_absorption_at_1_per_μm_eV": 2.92, "onset_above_band_gap_eV": 0.03, "onset_of_direct_absorption_at_10_per_μm_eV": 3.09, "direct_absorption_at_589_nm_per_μm": 0, "efficiency_of_an_ideal_solar_cell_0.5_μm_thick_by_direct_absorption_percent": 5.5}, "ground_state": {"method": "r²SCAN+rVV10", "program": "dft", "energy_above_hull_meV_per_atom": 81, "magnetic_order": "antiferromagnetic"}, "notes_on_the_results": {"notes": ["Every transition is moved up by 0.95 eV, which makes the least direct gap 2.90 eV, as in HSE06. That is also its band gap, to within 0.02 eV.", "The transition across r²SCAN+rVV10's least direct gap is forbidden or nearly so: its Kane energy 2|p|²/m is under 0.01 eV. The first transition at that point whose mean Kane energy is 1 eV or more lies 1.77 eV higher.", "Some polarisation reaches 1 per μm at 2.90 eV, and at 3.02 eV all of them do, a spread of 0.12 eV. By axis, it is first reached at 2.91 eV across c and 3.01 eV along c.", "Up to 10 eV, the mean ε₂, smoothed by 0.1 eV, has 6 peaks, of which the lowest in energy and the most prominent are 1.8 at 3.2 eV, 4.1 at 3.9 eV, 3.3 at 4.6 eV and 3.3 at 5.9 eV.", "Sunlight (AM1.5G) offers 2.5 mA/cm² above the band gap of 2.89 eV, of which a film 500 nm thick on a mirror, with no reflection at its front, absorbs 2.3. With only the radiative loss of a perfect absorber with that gap, a film's efficiency would be 5.5%.", "The order of its spins splits polarisations that the given structure makes alike, so the spread of the onsets is unsure, and the birefringence may owe something to that order."]}, "run_times": {"this_property": ["HSE06 single point with band energies (18 atoms, 12 k-points, bands at 6 k-points, spin-polarised): 2.5 min on 16 vCPUs (Intel Xeon).", "r²SCAN+rVV10 single point with independent-particle optics (18 atoms, 96 k-points, 187 bands, k·p interpolation between the k-points, spin-polarised): 3.5 min on 16 vCPUs (Intel Xeon).", "r²SCAN+rVV10 single point with independent-particle optics (18 atoms, 96 k-points, 1 k-point for the optics, 47 empty bands, spin-polarised): 78 s on 16 vCPUs (Intel Xeon).", "Together these used 1.9 vCPU-hours."]}}